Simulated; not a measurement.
{"formula": "GeRuS", "space_group": "Pmn2_1", "property": "relaxed structure and formation energy", "method": {"name": "r²SCAN", "program": "dft", "known_error": "On compounds other than oxides and halides in our tests, it missed measured formation enthalpies by 0.06 eV per atom and volumes by 1.6% on average. Its competing phases and elements may have used any of our builds. Put on one zero, their energies agreed within 0.13 meV per atom in nine of ten, but about one magnetic run in fifty ended in another state."}, "notes": ["A learned potential took the relaxation's first steps, and DFT finished it. No distortion of lower symmetry was looked for, except any that an order of spins or orbitals brings, so the crystal may be unstable against one.", "The hull is built from a list of measured and predicted phases of these elements, in the same method. Most of those were relaxed by a learned potential and then loosely by DFT, which in a few left the potential's cell as it was.", "In our tests the cohesive energies of 22 transition metals missed by 0.4 eV per atom on average, and a compound carries its elements' errors in proportion."], "structure": {"cell": {"a": 2.969, "b": 5.312, "c": 6.063}, "sites": [["Ge", "2a", 0, 0.0794, 0], ["Ru", "2a", 0, 0.2752, 0.3592], ["S", "2a", 0, 0.4236, 0.7373]], "relaxed_in": "r²SCAN", "before_relaxation": {"source": "a calculated one from the Alexandria database", "space_group": "Pmn2_1", "cell": {"a": 2.977, "b": 5.362, "c": 6.091}, "sites": [["Ge", "2a", 0, 0.0781, 0], ["Ru", "2a", 0, 0.2772, 0.359], ["S", "2a", 0, 0.4224, 0.734]]}}, "values": {"formation_energy_eV_per_atom": -0.483, "energy_above_hull_meV_per_atom": 20, "cohesive_energy_eV_per_atom": 4.86, "band_gap_eV": 0.8, "gap_is_direct": false, "least_direct_gap_eV": 1.04, "density_g_per_cm3": 7.15, "volume_Å3_per_atom": 15.94, "magnetic_order": "none", "dimensions_of_bonding": 3, "is_polar": true, "nearest_neighbours_Å": {"Ru–S": 2.3, "Ge–Ru": 2.41}, "neighbours": {"Ge": "3 Ru (1 at 2.41 and 2 at 2.55 Å) and 1 S at 2.42 Å [4 more S at 3.35 to 3.38 Å]", "Ru": "3 S (2 at 2.30 and 1 at 2.42 Å), 3 Ge (1 at 2.41 and 2 at 2.55 Å) and 2 Ru at 2.97 Å", "S": "3 Ru (2 at 2.30 and 1 at 2.42 Å) and 1 Ge at 2.42 Å"}, "shortest_distances_of_other_pairs_Å": {"Ge–Ge": 2.97}, "lowest_mixture_of_other_formulas": [{"formula": "RuS2", "space_group": "Pa-3", "share_of_atoms": 0.5, "formation_energy_eV_per_atom": -0.703, "structure_is_from": "the Materials Project"}, {"formula": "Ru2Ge3", "space_group": "Pbcn", "share_of_atoms": 0.417, "formation_energy_eV_per_atom": -0.326, "structure_is_from": "the Materials Project"}, {"formula": "Ge", "share_of_atoms": 0.083}], "energy_above_that_mixture_meV_per_atom": 4}, "notes_on_the_results": {"notes": ["Through its 3 S, Ru shares corners with 6 Ru (Ru–S–Ru 80 to 122°). That count leaves out Ge.", "The formation energy is relative to diamond Ge, hcp Ru and orthorhombic S₈.", "The crystal lies 20 meV per atom above another structure of this formula, one from Alexandria in space group Pmn2_1 too but with its atoms arranged differently. That structure has a formation energy of −0.503 eV per atom and 15.9 Å³ per atom, and is listed with 18 atoms in its primitive cell. On its own mesh of k-points, that structure's gap is 0.8 eV in r²SCAN (a full calculation, which looks between those k-points, may find it up to 1 eV narrower, or closed).", "No moments survive from a start with parallel spins.", "The band gap is indirect, from a point near k = (0.2, 0.02, 0.42) to a point near k = (0.19, 0, 0). The least direct gap lies at a point near k = (0.23, 0, 0.33). Here k is in the reciprocal axes of the conventional cell.", "At its size, the gap in r²SCAN is typically 20 to 40% too narrow, by our tests, and can be under half the real one."]}, "run_times": {"relaxation_and_ground_state": ["The learned potential PET-MAD, first guess at the structure, which DFT may not use (6 atoms): 13 s on 4 vCPUs (AMD EPYC).", "r²SCAN single point, 3 runs (6 atoms): from 8 s (108 k-points, spin-polarised) to 13 s (396 k-points) on 4 vCPUs (AMD EPYC), summing to 32 s.", "r²SCAN relaxation (6 atoms, 200 k-points, 6 steps): 13 s on 4 vCPUs (AMD EPYC).", "r²SCAN single point with band energies, 3 runs (6 atoms, 240 k-points): from 10 s (bands at 22 k-points) to 18 s (bands at 228 k-points) on 4 vCPUs (AMD EPYC), summing to 40 s.", "Together these used 6.5 vCPU-minutes."]}}